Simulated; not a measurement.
{"formula": "Sn3GeTe4", "space_group": "R3m", "property": "vacancy", "of": {"defect": "Ge vacancy", "charge": 0}, "method": {"name": "r²SCAN+rVV10 supercell, relaxed in a fixed cell", "program": "dft", "known_error": "In 25 pure metals the vacancy's energy was 0.3 eV from the measured one on average and up to 1.1 eV off, and five vacancies other than O's in compounds with a gap were 0.2 to 1.1 eV too low; no alloy or metallic compound was checked, and of magnetic compounds only two oxides, whose O vacancies were 0.3 and 0.9 eV too high."}, "notes": ["Only the neutral defect was calculated, though in a crystal with a gap a charged one may cost less.", "The values leave out spin–orbit coupling.", "The remaining notes are on the crystal's structure and ground state.", "The ground state's two gaps alone don't show whether spin–orbit coupling has inverted the bands.", "With spin–orbit coupling a gap in r²SCAN+rVV10 is usually too narrow, unless the bands are inverted, so it needn't be nearer the real one than the gap without."], "caution": "The crystal's structure or ground state is in some doubt; see the notes after the results.", "structure": {"cell": {"a": 8.819, "c": 11.111}, "sites": [["Sn", "9b", 0.1669, 0.8331, 0], ["Ge", "3a", 0, 0, 0.6442], ["Te", "3a", 0, 0, 0.1822], ["Te", "9b", 0.1613, 0.8387, 0.518]], "relaxed_in": "r²SCAN+rVV10", "starting_structure": "an ordered model of a disordered alloy, made by putting other elements into a structure from the Materials Project or the Crystallography Open Database and relaxing it with the learned potential PET-OMat"}, "values": {"formation_energy_with_its_atom_put_in_its_element_eV": null, "element_as": null, "change_of_net_moment_muB": null}, "ground_state": {"method": "r²SCAN+rVV10", "program": "dft", "energy_above_hull_meV_per_atom": 19, "magnetic_order": "none"}, "notes_on_the_results": {"notes": ["Its energy isn't settled. The electrons or holes that it frees crowd the bands of so small a supercell, which can make its energy far too high. In a supercell of 64 atoms that repeats every 12.6 Å, the calculation gave −0.38 eV for the vacancy, against Ge (space group Fd-3m). That is after 0.67 eV was taken off, by an estimate, for electrons or holes that crowd the bands. A lone vacancy's energy in this crystal may be very different, so nothing here counts as a value. A learned potential (PET-OMat) gave DFT its first guess. Three further starting structures for DFT had a new bond between two of the vacancy's anions. Those gave no clearly lower form.", "The remaining notes are on the crystal's structure and ground state.", "In r²SCAN+rVV10, a gap as narrow as this crystal's is often half the real one, or less."]}, "run_times": {"this_property": ["The learned potential PET-OMat, relaxations of a supercell with a vacancy (63 atoms, 1 defect position): 43 s on 16 vCPUs (AMD EPYC).", "r²SCAN+rVV10 relaxation in a fixed cell, 5 runs (9 k-points): from 45 s (64 atoms, 5 steps) to 2.4 min (63 atoms, 8 steps) on 16 vCPUs (AMD EPYC), summing to 7.6 min.", "r²SCAN+rVV10 single point, 11 runs: from 27 s (63 atoms, 9 k-points) to 2.5 min (63 atoms, 9 k-points, spin-polarised) on 16 vCPUs (AMD EPYC), summing to 15 min.", "r²SCAN+rVV10 single point, 2 runs (8 atoms): 7 s (72 k-points) and 18 s (6×6×6 k-mesh) on 4 vCPUs (AMD EPYC).", "Together these used 6.1 vCPU-hours.", "Its runs, timed or not, include those on the perfect crystal, but not any shared ones behind its element's energy."]}}